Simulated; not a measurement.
{"formula": "K2YNpO6", "space_group": "Fm-3m", "property": "Mössbauer parameters", "of": {"nucleus": "237Np"}, "method": {"name": "r²SCAN", "program": "dft", "known_error": "In our tests its isomer shifts missed 6 measured ones by 6 mm/s on average, of a range of 92."}, "notes": ["The parameters are for atoms at rest. They are calculated with harder PAW data than usual. Velocities are for the γ ray of 59.54 keV.", "The isomer shift is against NpAl₂, from the density at the nucleus by a straight line that is fitted to the measured shifts of 6 sites. So few sites, of which only one is in a metal, make the known error itself unsure. The one of Np(VI) was missed by 16 mm/s when it was left out of the fit.", "The values leave out spin–orbit coupling.", "The remaining notes are on the crystal's structure and ground state.", "Where empty 5f levels set the gap, that in r²SCAN can be far narrower than a hybrid functional's, and we haven't tested it against measurement.", "With spin–orbit coupling a gap in r²SCAN is usually too narrow, so it needn't be nearer the real one than the gap without."], "structure": {"cell": {"a": 8.521}, "sites": [["K", "8c", 0.25, 0.25, 0.25], ["Y", "4a", 0, 0, 0], ["Np", "4b", 0.5, 0.5, 0.5], ["O", "24e", 0.2636, 0, 0]], "relaxed_in": "r²SCAN", "starting_structure": "a calculated one from the Alexandria database"}, "values": {"sites": {"Np": {"isomer_shift_mm_per_s": -84, "quadrupole_coupling_mm_per_s": 0}}}, "ground_state": {"method": "r²SCAN", "program": "dft", "energy_above_hull_meV_per_atom": 10, "magnetic_order": "none"}, "run_times": {"this_property": ["r²SCAN single point with electric field gradients (10 atoms, 6×6×6 k-mesh, 800 eV cutoff): 13 s on 4 vCPUs (Intel Xeon)."]}}